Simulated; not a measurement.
{"material": "amorphous SiO₂/largely crystalline HfO₂ with an oxide layer of 75% Ac and 25% Mg", "family": "dipole layers between amorphous silica and largely crystalline hafnia", "design": {"dopant": "Mg", "codopant": "Ac", "share": 75}, "added_cations_1e14_per_cm2": {"Ac": 5.44, "Mg": 1.81}, "method": "Learned potentials made this structure. NEP89 quenched the two films, and PET-MAD relaxed them, and then, with every mass set to 25 u, melted the middle of the stack at 5000 K, held it at 3200 K for 4.5 ps, cooled it to 1400 K in 9 ps and then to 100 K, and relaxed it. r²SCAN at 500 eV (PAW, Γ point, dipole correction) then relaxed it for up to 12 steps, towards 0.12 eV/Å. Atoms tagged 0 stayed where the potentials put them, and those tagged 2 moved as one body. The undoped stacks' and crystalline oxides' values were calculated beforehand in the DFT code, with the same PAW files. A threshold shift is the vacuum step of a blank, which is the same stack with a layer of HfO₂, less this stack's.", "check_against_measurements": "This method missed its check: for six elements, differences between mean shifts were 0.32 V off, where 0.25 was allowed and predicting no change gives 0.44. That supports a large change's direction, and not its size. The other quantities are unchecked. No measured shift was compared for Ac.", "limits": "There is no silicon channel, gate metal or fixed charge, and the layer was put at the interface by hand. The potentials have no explicit long-range electrostatics. PET-MAD's energies favour large dipoles more than r²SCAN's do, so it probably exaggerates differences between layers. The slab's free faces can set its gap. The melt's height is fixed by an assumed volume for each oxide, which the added thickness mostly repeats.", "note": "This is one small glass. Its step scatters from glass to glass by 0.6 to 1.2 V, depending on the layer, so only the mean of many is a prediction. A state's shares are as the DFT code divides it among the atoms, and another division would give other shares.", "zero_of_the_shifts": "The blank only adds HfO₂ to HfO₂, which should shift nothing, yet its vacuum step lies 0.26 ± 0.05 V from that of the stack with no layer, for an unknown cause. So the zero of these shifts is unsure by about that much, and those from the blank were mostly more negative than the measured ones.", "threshold_shift_of_all_cells_V": {"mean": -0.437, "standard_error": 0.076, "cells": 127, "mean_from_the_stack_with_no_layer": -0.168}, "r2SCAN": {"vacuum_step_hafnia_less_silica_eV": -0.127, "slab_gap_eV": 3.743, "highest_filled_state_shares": {"O": 0.94, "Si": 0.0, "Hf": 0.04, "Ac": 0.02, "Mg": 0.0}, "lowest_empty_state_shares": {"O": 0.66, "Si": 0.18, "Hf": 0.01, "Ac": 0.04, "Mg": 0.1}, "threshold_shift_V": -1.513, "largest_force_left_eV_per_angstrom": 0.379, "dopants": {"Ac": {"effective_coordination_number": 6.06, "oxygen_bond_angstrom": 2.561, "share_of_its_oxygens_on_Si": 0.61, "share_of_its_oxygens_on_Hf": 0.5}, "Mg": {"effective_coordination_number": 3.34, "oxygen_bond_angstrom": 1.959, "share_of_its_oxygens_on_Si": 0.86, "share_of_its_oxygens_on_Hf": 0.14}}, "Si_O_Si_bridges": 40, "oxygens_on_one_Si": 16, "O_O_bonds": 0}, "HSE06_on_that_structure": {"vacuum_step_hafnia_less_silica_eV": -0.231, "slab_gap_eV": 4.718}, "structure_from_the_learned_potentials": {"cell_angstrom": [10.5, 10.5, 29.0], "elements": "O O Si O Si O Si O O O O Si O Si O O Si O O O O O O Si O O O O Si O O O Si Si Si O O Si O O Si O Si O O Si Si O O Si O Si Si O Si Si O O O O O O O O O O O Si O O Si Si O O Hf Hf O O O Hf Hf O O O O Hf Hf O Hf O Hf Hf O O O O O O O Hf Hf O O O O O O O O O Hf Hf O O O Hf Hf O O Hf O Hf O O O O Hf O Hf Hf O Hf Hf O O O O O Hf O Hf O O O Ac O Ac Mg O O Ac O O Mg O O Ac Ac O O Ac O O", "tags": "0000110011101101010100000011000010000101101100111010111101000110010010101112212211121221222121112122111121111221121212222122211122211222121212211111111111111111111", "positions_angstrom": [[2.664, 7.051, 7.464], [5.564, 3.476, 7.936], [6.219, 0.589, 6.966], [2.446, 10.055, 8.876], [4.686, 2.049, 11.344], [9.66, 8.361, 11.596], [6.163, 3.412, 6.435], [1.375, 8.033, 5.431], [7.687, 1.714, 13.649], [6.769, 6.774, 10.102], [0.542, 5.834, 11.416], [8.824, 4.387, 7.253], [5.275, 5.925, 12.013], [6.965, 6.065, 14.999], [7.292, 1.156, 8.078], [2.157, 3.935, 12.428], [5.41, 6.345, 5.942], [4.11, 7.106, 9.811], [6.736, 7.254, 5.632], [0.156, 10.285, 10.079], [0.376, 8.959, 7.683], [8.032, 5.595, 7.933], [9.531, 3.603, 8.493], [0.558, 3.048, 8.515], [3.46, 4.846, 8.514], [6.916, 9.828, 6.231], [5.881, 7.206, 14.857], [6.328, 4.609, 14.618], [0.179, 8.973, 6.084], [4.008, 6.889, 5.248], [3.392, 2.081, 8.536], [5.607, 4.732, 5.618], [0.816, 4.169, 11.545], [7.649, 8.38, 6.423], [3.836, 6.4, 8.391], [9.908, 4.815, 6.113], [5.872, 1.86, 5.969], [9.459, 9.996, 11.136], [5.21, 6.528, 7.54], [1.208, 7.961, 9.988], [9.198, 1.696, 16.398], [7.77, 8.082, 8.033], [5.361, 7.079, 10.924], [9.365, 6.754, 9.66], [9.162, 8.438, 5.786], [3.307, 0.58, 7.913], [7.909, 6.796, 8.97], [9.683, 0.776, 15.079], [8.077, 10.368, 10.392], [0.934, 4.253, 6.007], [9.739, 0.337, 12.512], [4.21, 3.451, 8.799], [7.225, 1.177, 9.768], [10.097, 3.569, 12.419], [1.012, 9.31, 9.101], [8.609, 0.454, 13.819], [0.987, 2.714, 5.386], [4.527, 3.355, 10.372], [1.383, 4.032, 7.536], [1.86, 5.415, 5.374], [4.829, 0.07, 7.662], [1.002, 3.337, 10.082], [5.23, 8.586, 11.517], [2.594, 0.757, 6.458], [7.766, 3.491, 6.454], [7.486, 5.958, 16.559], [0.278, 0.039, 5.578], [2.464, 6.873, 5.844], [7.695, 2.521, 10.429], [0.528, 1.597, 7.767], [10.485, 7.16, 10.705], [1.073, 1.298, 6.237], [5.291, 5.3, 18.074], [2.672, 10.158, 19.555], [9.132, 4.964, 19.615], [2.666, 8.615, 23.332], [1.195, 8.618, 21.938], [1.957, 9.607, 16.706], [9.166, 8.626, 21.731], [2.667, 1.614, 23.331], [9.008, 8.684, 19.529], [10.388, 10.479, 20.017], [7.899, 6.68, 19.542], [1.52, 10.367, 23.752], [7.813, 1.18, 17.055], [2.666, 5.112, 23.329], [0.083, 3.365, 22.216], [10.3, 3.32, 20.134], [7.92, 5.117, 23.316], [3.964, 6.864, 23.702], [5.329, 6.866, 22.226], [3.981, 1.445, 19.586], [3.963, 10.365, 23.707], [7.941, 3.371, 19.085], [0.108, 8.584, 18.276], [5.153, 8.53, 18.043], [9.166, 1.616, 21.734], [1.279, 3.28, 15.411], [1.198, 5.114, 21.933], [5.327, 10.366, 22.228], [2.439, 3.347, 16.996], [7.897, 0.012, 19.533], [5.167, 10.321, 20.107], [2.448, 1.761, 18.201], [3.912, 8.62, 21.746], [1.498, 6.701, 16.416], [10.377, 6.777, 20.106], [4.586, 3.364, 20.035], [5.315, 1.495, 18.146], [6.442, 8.617, 21.932], [5.33, 3.365, 22.226], [1.071, 6.703, 18.363], [2.72, 7.064, 19.463], [6.444, 1.614, 21.939], [8.929, 3.222, 15.988], [0.085, 6.866, 22.214], [3.989, 8.624, 19.68], [9.217, 6.869, 23.684], [6.774, 10.364, 23.75], [7.919, 8.617, 23.317], [9.17, 5.118, 21.731], [6.506, 6.964, 18.172], [1.519, 3.366, 23.752], [9.215, 10.369, 23.694], [3.916, 1.613, 21.745], [3.452, 1.008, 11.562], [1.172, 10.451, 18.26], [2.362, 4.795, 18.382], [7.921, 1.615, 23.322], [0.081, 10.369, 22.219], [3.964, 3.361, 23.701], [6.428, 10.278, 17.798], [9.036, 1.678, 19.587], [6.444, 5.117, 21.932], [6.775, 3.369, 23.747], [1.522, 6.863, 23.747], [5.209, 6.896, 20.099], [9.214, 3.367, 23.687], [1.775, 8.382, 15.093], [3.916, 5.112, 21.745], [3.968, 5.253, 19.571], [1.198, 1.617, 21.937], [6.776, 6.868, 23.745], [5.784, 10.258, 15.98], [10.19, 5.285, 15.433], [5.649, 0.938, 10.371], [3.958, 5.137, 13.821], [8.952, 7.962, 13.526], [0.101, 7.685, 14.371], [7.744, 8.617, 17.889], [5.044, 9.279, 14.102], [4.047, 3.579, 15.991], [7.884, 9.53, 13.793], [4.242, 9.957, 10.608], [8.246, 6.194, 13.982], [3.259, 7.399, 14.257], [1.524, 1.595, 13.459], [7.535, 3.707, 12.453], [10.125, 5.326, 17.901], [2.418, 10.061, 14.024], [6.378, 3.353, 16.902], [5.245, 2.658, 12.697], [10.222, 1.432, 17.689]]}, "structure_after_r2SCAN": {"cell_angstrom": [10.5, 10.5, 29.0], "elements": "O O Si O Si O Si O O O O Si O Si O O Si O O O O O O Si O O O O Si O O O Si Si Si O O Si O O Si O Si O O Si Si O O Si O Si Si O Si Si O O O O O O O O O O O Si O O Si Si O O Hf Hf O O O Hf Hf O O O O Hf Hf O Hf O Hf Hf O O O O O O O Hf Hf O O O O O O O O O Hf Hf O O O Hf Hf O O Hf O Hf O O O O Hf O Hf Hf O Hf Hf O O O O O Hf O Hf O O O Ac O Ac Mg O O Ac O O Mg O O Ac Ac O O Ac O O", "tags": "0000110011101101010100000011000010000101101100111010111101000110010010101112212211121221222121112122111121111221121212222122211122211222121212211111111111111111111", "positions_angstrom": [[2.664, 7.051, 7.464], [5.564, 3.476, 7.936], [6.219, 0.589, 6.966], [2.446, 10.055, 8.876], [4.753, 1.975, 11.276], [9.761, 8.294, 11.529], [6.163, 3.412, 6.435], [1.375, 8.033, 5.431], [7.82, 1.656, 13.705], [6.873, 6.736, 10.125], [0.635, 5.782, 11.267], [8.824, 4.387, 7.253], [5.403, 5.733, 11.972], [7.41, 5.769, 14.852], [7.292, 1.156, 8.078], [2.279, 3.92, 12.288], [5.41, 6.345, 5.942], [4.199, 7.068, 9.82], [6.736, 7.254, 5.632], [0.14, 10.244, 10.014], [0.376, 8.959, 7.683], [8.032, 5.595, 7.933], [9.531, 3.603, 8.493], [0.558, 3.048, 8.515], [3.46, 4.846, 8.514], [6.916, 9.828, 6.231], [6.53, 7.018, 15.289], [6.552, 4.447, 14.459], [0.179, 8.973, 6.084], [4.008, 6.889, 5.248], [3.392, 2.081, 8.536], [5.607, 4.732, 5.618], [0.91, 4.144, 11.488], [7.649, 8.38, 6.423], [3.836, 6.4, 8.391], [9.908, 4.815, 6.113], [5.872, 1.86, 5.969], [9.442, 9.892, 11.051], [5.21, 6.528, 7.54], [1.311, 7.939, 9.934], [9.863, 1.333, 16.176], [7.77, 8.082, 8.033], [5.453, 6.963, 10.973], [9.478, 6.77, 9.536], [9.162, 8.438, 5.786], [3.307, 0.58, 7.913], [7.967, 6.803, 8.97], [9.934, 0.385, 14.828], [8.051, 10.153, 10.276], [0.934, 4.253, 6.007], [9.715, 0.352, 12.323], [4.21, 3.451, 8.799], [7.281, 1.037, 9.746], [10.204, 3.602, 12.412], [1.044, 9.293, 9.086], [8.684, 0.334, 13.702], [0.987, 2.714, 5.386], [4.615, 3.306, 10.339], [1.383, 4.032, 7.536], [1.86, 5.415, 5.374], [4.829, 0.07, 7.662], [1.03, 3.264, 10.054], [5.371, 8.451, 11.616], [2.594, 0.757, 6.458], [7.766, 3.491, 6.454], [8.27, 5.429, 16.207], [0.278, 0.039, 5.578], [2.464, 6.873, 5.844], [7.889, 2.328, 10.38], [0.528, 1.597, 7.767], [10.582, 7.128, 10.624], [1.073, 1.298, 6.237], [5.974, 4.882, 17.599], [3.379, 9.699, 19.214], [9.811, 4.479, 19.182], [3.412, 8.153, 22.893], [1.941, 8.156, 21.499], [2.838, 9.064, 16.387], [9.912, 8.164, 21.292], [3.414, 1.151, 22.892], [9.756, 8.154, 19.088], [11.133, 10.032, 19.538], [8.625, 6.212, 19.023], [2.266, 9.904, 23.314], [8.747, 0.809, 17.234], [3.413, 4.649, 22.89], [0.829, 2.902, 21.777], [11.034, 2.824, 19.684], [8.666, 4.654, 22.877], [4.711, 6.402, 23.263], [6.076, 6.403, 21.787], [4.66, 1.022, 19.206], [4.709, 9.902, 23.268], [8.591, 2.936, 18.845], [0.836, 8.116, 17.786], [5.873, 8.204, 17.639], [9.912, 1.153, 21.295], [1.748, 2.96, 15.013], [1.944, 4.652, 21.494], [6.073, 9.903, 21.79], [2.701, 2.881, 16.775], [8.625, -0.544, 19.348], [5.899, 9.869, 19.686], [3.134, 1.282, 17.877], [4.658, 8.157, 21.307], [2.127, 6.118, 15.911], [11.117, 6.342, 19.655], [5.306, 2.932, 19.629], [6.028, 1.08, 17.867], [7.188, 8.154, 21.494], [6.077, 2.902, 21.787], [1.792, 6.194, 17.887], [3.462, 6.631, 18.925], [7.19, 1.151, 21.5], [9.45, 2.811, 15.764], [0.831, 6.403, 21.776], [4.687, 8.168, 19.249], [9.963, 6.406, 23.245], [7.52, 9.901, 23.312], [8.665, 8.155, 22.879], [9.916, 4.655, 21.292], [7.178, 6.563, 17.664], [2.266, 2.903, 23.314], [9.961, 9.906, 23.255], [4.662, 1.15, 21.306], [3.495, 0.959, 11.429], [1.946, 9.977, 17.882], [2.989, 4.333, 18.128], [8.667, 1.152, 22.883], [0.828, 9.906, 21.78], [4.71, 2.899, 23.263], [7.19, 9.873, 17.707], [9.717, 1.214, 19.171], [7.19, 4.654, 21.493], [7.521, 2.907, 23.308], [2.268, 6.4, 23.308], [5.94, 6.464, 19.648], [9.96, 2.905, 23.248], [2.196, 8.059, 14.768], [4.662, 4.649, 21.306], [4.706, 4.799, 19.113], [1.944, 1.154, 21.498], [7.522, 6.405, 23.306], [6.773, 10.256, 15.82], [10.584, 4.91, 14.996], [5.716, 0.852, 10.354], [4.073, 4.773, 13.867], [9.222, 7.82, 13.486], [0.417, 7.391, 14.191], [8.479, 8.209, 17.484], [5.54, 9.001, 14.335], [4.369, 3.09, 15.896], [8.044, 9.366, 13.514], [4.358, 9.821, 10.78], [8.451, 6.011, 13.619], [3.771, 7.207, 14.005], [1.609, 1.342, 13.137], [7.608, 3.682, 12.273], [10.889, 4.749, 17.498], [2.487, 9.779, 13.735], [6.894, 2.765, 16.407], [5.327, 2.542, 12.636], [11.184, 1.121, 17.144]]}, "run_times": ["melt and quench of 2 cells with the learned potential PET-MAD, 64 runs (163 atoms): 2,132 to 4,833 s each on 4 vCPUs (AMD EPYC, Intel Xeon).", "r²SCAN relaxation, 127 runs (163 atoms): 269 to 2,180 s each on 16 vCPUs (AMD EPYC, Intel Xeon).", "HSE06 single point, 4 runs (163 atoms): 701 to 1,604 s each on 16 vCPUs (AMD EPYC, Intel Xeon)."]}